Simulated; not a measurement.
{"formula": "SnO2", "space_group": "P4_2/mnm", "property": "point defect", "of": {"defect": "Ni on Sn's site"}, "method": {"name": "HSE06 supercell at one k-point, with the atoms relaxed from where r²SCAN left them after a search in PBEsol, and corrected for its size, with r²SCAN's changes of energy in a larger supercell of 144 atoms", "program": "VASP 6.6.1, with our DFT code for the band gap and the permittivities, and pydefect 0.10.1 for the correction", "known_error": "Twelve levels of V to Ni in five semiconductors, none an oxide or halide, lay 0.2 eV too near the valence band on average and up to 0.75; those tests had no larger supercell and no relaxation in the hybrid."}, "notes": ["Charges from +2 to −4 were calculated, in a supercell of 72 atoms whose images lie 9.5 Å apart. There, at one mean-value k-point, away from Γ, VASP relaxed 36 defect structures with PBEsol, and then, with r²SCAN, the best at each charge that the defect held. A relaxation stops, often at its first step in the second functional, once it is predicted to gain under 4 meV more in the first or 8 meV in the second, and that gain is counted. One that runs out of steps may have up to 50 meV left. The size correction (after Kumagai and Oba) uses a static permittivity of 9.6 to 11.9 by axis.", "Only the nearest neighbours are listed, so longer bonds may be left out.", "The remaining notes are on the crystal's structure and ground state.", "The gap of an oxide of Zn, Cd, In or tetravalent Sn in r²SCAN is often half the real one."], "caution": "Some of these results are doubtful; see the notes after them.", "values": {"host_band_gap_eV": 2.84, "stable_charges": [2, 1, 0, -1, -2], "transition_levels": [{"charges": "+2/+1", "above_valence_band_eV": 0.22, "below_conduction_band_eV": 2.61}, {"charges": "+1/0", "above_valence_band_eV": 0.37, "below_conduction_band_eV": 2.47}, {"charges": "0/-1", "above_valence_band_eV": 1.32, "below_conduction_band_eV": 1.52}, {"charges": "-1/-2", "above_valence_band_eV": 1.91, "below_conduction_band_eV": 0.93}], "capture_of_a_carrier": {"charge_before": 0, "captures": "electron", "zero_phonon_line_eV": 1.52, "relaxation_energy_eV": 0.93, "mean_phonon_energy_meV": 75, "huang_rhys_factor": 12.4, "classical_barrier_to_nonradiative_capture_eV": 0.09, "emission_peak_if_radiative_eV": null, "emission_width_at_300_K_eV": null}}, "structure": {"cell": {"a": 4.76, "c": 3.201}, "sites": [["Sn", "2a", 0, 0, 0], ["O", "4f", 0.3059, 0.3059, 0]], "relaxed_in": "r²SCAN", "starting_structure": "a measured one from the Crystallography Open Database"}, "ground_state": {"method": "r²SCAN", "program": "our DFT code", "energy_above_hull_meV_per_atom": 0, "magnetic_order": "none"}, "notes_on_the_results": {"notes": ["VASP then relaxed the perfect cell and five of the defect's structures in HSE06, on the same lattice. The perfect cell's atoms hardly moved. The valence-band top is the perfect cell's highest level, moved by r²SCAN's step from its k-point to the true top, and the gap of 2.8 eV is HSE06's by our DFT code. These values leave out spin–orbit coupling, which hardly changes the ground state's gap.", "With r²SCAN, VASP also relaxed the states that are stable or nearly so in a larger supercell, of 144 atoms whose images lie 13.5 Å apart, and corrected them likewise. That changed their energies by +0.07 eV at +2, −0.02 eV at +1, −0.02 eV at 0, −0.01 eV at −1 and +0.07 eV at −2. HSE06 wasn't run in that cell, and its energies at those charges are given the same changes.", "As the Fermi level rises through the gap, the defect's charge goes from +2 to +1, then 0, then −1, then −2. (+2/+1) lies 0.22 eV above the valence-band top and 2.61 eV below the conduction-band bottom. (+1/0) lies 0.37 eV above the valence-band top and 2.47 eV below the conduction-band bottom. (0/−1) lies 1.32 eV above the valence-band top and 1.52 eV below the conduction-band bottom. (−1/−2) lies 1.91 eV above the valence-band top and 0.93 eV below the conduction-band bottom.", "Counting from the valence-band top, the study from r²SCAN's energies, in the same gap, has (+2/0) at 0.18 eV; (0/−1) at 1.99 eV; (−1/−2) at 2.55 eV.", "At a charge of −2, with two unpaired electrons and 89% of the atoms' spin on one Ni, it has 6 O at 2.09 Å, where Sn had 6 O at 2.06 Å. At a charge of −1, with one unpaired electron and 78% of the atoms' spin on one Ni, it has 6 O at 1.93 to 2.06 Å, where Sn had 6 O at 2.06 Å. At a charge of 0, it has 6 O at 1.93 Å, where Sn had 6 O at 2.06 Å. At a charge of +1, with one unpaired electron and 78% of the atoms' spin on one O, it has 6 O at 1.85 to 1.94 Å, where Sn had 6 O at 2.06 Å. At a charge of +2, it has 6 O at 1.82 to 1.94 Å, where Sn had 6 O at 2.06 Å, and one O atom has moved 1.0 Å off its site.", "The defect's own relaxation in HSE06 gained 0.05 eV at +2, 0.41 eV at +1, 0.01 eV at 0, 0.01 eV at −1 and 0.02 eV at −2.", "At a charge of 0 the defect can capture an electron from the conduction-band bottom, which frees 1.52 eV. The atoms then move, by 1.4 amu^½ Å in mass-weighted distance, and give 0.93 eV to phonons, so the emission peaks at 0.59 eV. Of that relaxation, 0.32 eV is the correction for the cell's size, mostly for the ions' polarisation beyond it. The motion and its forces are only those within the cell. By the forces that set off that motion, the phonons' mean energy is 75 meV, and so the Huang–Rhys factor is 12. That makes the band 0.62 eV wide at half its height in the cold, and 0.66 eV at 300 K. The two states' parabolas cross 0.09 eV up, which is the classical barrier to capture without light. Any error in HSE06's gap passes into these energies. Stiff modes rule the phonons' mean energy, so the Huang–Rhys factor is a lower bound. This isn't the light of a transition within Ni's own d or f shells, which wasn't calculated. By these energies so much of what the capture frees goes to phonons that it would hardly give light, so its peak and width are only for information. In our one test, HSE06 put the emission of C in GaN 0.6 eV too low.", "Where Ni has a partly filled d or f shell, its levels are less sure, since its starting structures and spins are r²SCAN's, and a hybrid too can misplace such a shell. That near the valence-band top, and at so high a charge, (+2/+1) may not lie in the gap at all, given the error of the correction for the cell's size.", "The charge +1 is stable by only 0.07 eV, which is within this method's error, so it may not be stable at all. In the study in r²SCAN, the last hole at a charge of +1 is bound hardly more deeply, if at all, than one that traps itself in the perfect crystal, which gains 0.19 eV with its self-interaction avoided. So it may belong or pass to the host, and that charge may not be stable. HSE06 often makes so wide a gap too narrow, by a few tenths of an eV or, in the widest, by over 2 eV, so levels may lie further from one edge or both than is given, and one just inside the true gap may be missed."]}, "run_times": {"this_property": ["Our DFT code, r²SCAN single point (6 atoms, 175 k-points): 2 s on 4 vCPUs (AMD EPYC).", "Our DFT code, HSE06 single point (6 atoms, 175 k-points): 9 s on 16 vCPUs (AMD EPYC).", "Our DFT code, r²SCAN single point with band energies (6 atoms, 250 k-points, bands at 4 k-points): 5 s on 4 vCPUs (AMD EPYC).", "Our DFT code, r²SCAN DFPT Γ-point phonons, permittivity and Born charges with their ground state (6 atoms, 192 k-points, further k-points of its own for the field's response): 4 s on one H100 GPU.", "pydefect, finite-size charge corrections, 47 runs: 2 to 3 s each on 4 vCPUs, summing to 97 s.", "Its runs, timed or not, include those on the perfect crystal, and the semilocal search for the defect's structures."]}}